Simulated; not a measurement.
{"formula": "Ag7PbP3S12", "space_group": "P2_1/c", "property": "relaxed structure and ground state", "method": {"name": "SCAN", "program": "VASP 6.6.1", "in_general": "The crystal is relaxed with density functional theory in VASP, a plane-wave PAW code, using SCAN, a meta-GGA functional, with spin. DFT starts from a learned potential's guess (PET-MAD or PET-OMat) where that lies near the starting structure, and from the starting structure too where the guess goes far. A few collinear magnetic orders are tried wherever a moment survives, and the relaxation keeps the starting symmetry unless such an order lowers it. All this is at 0 K, for perfectly ordered crystals, without zero-point energy, spin–orbit coupling, a Hubbard U or long-range dispersion forces. VASP gives the energies, forces and stresses, and our own optimiser moves the atoms and the cell, with the stress corrected for the finite cutoff.", "caveats": ["Spin–orbit coupling, which is left out, may narrow this gap. In our tests on 186 insulators with lead, pooled over methods from PBE and r²SCAN to hybrids and G₀W₀, it took 0.3 eV off the gap in the median, and up to 1.4."]}, "structure": {"cell": {"a": 10.835, "b": 9.868, "c": 21.299, "beta": 118.97}, "sites": [["Ag", "4e", 0.0217, 0.1087, 0.4251], ["Ag", "4e", 0.0371, 0.609, 0.5666], ["Ag", "4e", 0.3242, 0.1141, 0.2438], ["Ag", "4e", 0.3323, 0.7028, 0.0832], ["Ag", "4e", 0.3556, 0.6397, 0.9155], ["Ag", "4e", 0.3803, 0.5151, 0.5301], ["Ag", "4e", 0.3813, 0.1018, 0.7545], ["Pb", "4e", 0.0724, 0.5357, 0.2867], ["P", "4e", 0.028, 0.7453, 0.4172], ["P", "4e", 0.3132, 0.7456, 0.7306], ["P", "4e", 0.3352, 0.249, 0.4052], ["S", "4e", 0.0853, 0.2469, 0.6924], ["S", "4e", 0.1088, 0.2482, 0.0435], ["S", "4e", 0.1216, 0.2363, 0.3518], ["S", "4e", 0.1399, 0.5632, 0.4357], ["S", "4e", 0.1754, 0.6031, 0.9589], ["S", "4e", 0.1992, 0.7112, 0.7827], ["S", "4e", 0.2407, 0.5836, 0.1667], ["S", "4e", 0.2842, 0.5876, 0.6605], ["S", "4e", 0.382, 0.0677, 0.8714], ["S", "4e", 0.4092, 0.2452, 0.013], ["S", "4e", 0.4272, 0.0935, 0.3782], ["S", "4e", 0.4802, 0.2424, 0.1953]], "relaxed_in": "SCAN", "starting_structure": "a measured one from the Crystallography Open Database", "before_relaxation": {"space_group": "P2_1/c", "cell": {"a": 10.74, "b": 9.899, "c": 21.078, "beta": 118.68}, "sites": [["Ag", "4e", 0.0198, 0.1054, 0.4298], ["Ag", "4e", 0.0321, 0.6089, 0.5712], ["Ag", "4e", 0.3215, 0.1099, 0.2414], ["Ag", "4e", 0.3365, 0.6953, 0.0858], ["Ag", "4e", 0.3581, 0.6426, 0.9187], ["Ag", "4e", 0.3824, 0.5097, 0.5307], ["Ag", "4e", 0.3886, 0.1053, 0.7566], ["Pb", "4e", 0.0662, 0.5434, 0.2809], ["P", "4e", 0.0272, 0.7434, 0.417], ["P", "4e", 0.3133, 0.7493, 0.732], ["P", "4e", 0.3305, 0.2486, 0.4052], ["S", "4e", 0.0863, 0.2434, 0.6935], ["S", "4e", 0.1126, 0.2418, 0.0444], ["S", "4e", 0.115, 0.2376, 0.3516], ["S", "4e", 0.1424, 0.567, 0.4332], ["S", "4e", 0.173, 0.6031, 0.9599], ["S", "4e", 0.1973, 0.7095, 0.7837], ["S", "4e", 0.2389, 0.5788, 0.1696], ["S", "4e", 0.286, 0.5947, 0.66], ["S", "4e", 0.3788, 0.0693, 0.8726], ["S", "4e", 0.4021, 0.2494, 0.0137], ["S", "4e", 0.4211, 0.092, 0.3771], ["S", "4e", 0.4795, 0.2376, 0.1927]]}}, "values": {"volume_Å3_per_atom": 21.66, "density_g_per_cm3": 4.8, "formation_energy_eV_per_atom": -0.292, "band_gap_eV": 1.92, "least_direct_gap_eV": 1.92, "magnetic_order": "none"}, "measured": ["The calculation began from the structure of COD 4344998 (Fan et al., Inorganic Chemistry, 2017, doi:10.1021/acs.inorgchem.6b02667)."], "notes_on_the_results": {"notes": ["Relaxed Ag₇PbP₃S₁₂: space group P2_1/c, 92 atoms in the primitive cell, 21.66 Å³ per atom, 4.80 g/cm³", "Neighbours: Ag1 and Ag3 have 4 S at 2.53 to 2.69 Å and 1 Ag at 2.86 to 2.88 Å [AgS₄, with angles of 92 to 124°]. Ag2 has 4 S (3 at 2.45 to 2.54 and 1 at 3.35 Å) and 1 Ag at 2.88 Å [AgS₄, with angles of 75 to 139°; 1 more S at 3.50 Å]. Ag4 has 4 S at 2.55 to 2.84 Å and 1 Ag at 3.14 Å [AgS₄, with angles of 73 to 132°]. Ag5 has 4 S at 2.52 to 2.67 Å [AgS₄, with angles of 92 to 125°]. Ag6 has 3 S (1 at 2.45, 1 at 2.46 and 1 at 2.64 Å) and 1 Ag at 3.14 Å [AgS₃, flat, with angles of 100, 103 and 157°]. Ag7 has 5 S (3 at 2.51 to 2.53 and 2 at 3.16 to 3.17 Å) and 1 Ag at 2.86 Å [1 more S at 3.66 Å]. Pb has 6 S at 2.87 to 3.32 Å [2 more S at 3.48 to 3.54 Å]. P1, P2 and P3 have 4 S at 2.02 to 2.10 Å. S1 has 1 P at 2.04 Å, 2 Ag at 2.65 and 3.16 Å and 1 Pb at 2.91 Å. S2, S10 and S12 have 1 P at 2.02 to 2.03 Å and 2 Ag at 2.51 to 2.69 Å. S3 has 1 P at 2.03 Å, 2 Ag at 2.61 and 3.35 Å and 2 Pb at 3.20 and 3.32 Å. S4 and S9 have 1 P at 2.10 Å, 2 Ag at 2.45 to 2.54 Å and 1 Pb at 2.90 to 3.11 Å. S5, S7 and S11 have 1 P at 2.05 to 2.07 Å and 3 Ag at 2.53 to 2.69 Å. S6 has 1 P at 2.05 Å, 1 Ag at 2.59 Å and 1 Pb at 2.87 Å. S8 has 1 P at 2.08 Å and 4 Ag at 2.45 to 3.17 Å. The shortest Ag–P distance is 3.28 Å, Pb–P 3.68 Å and Ag–Pb 3.97 Å.", "DFT ends in this structure both from the starting structure and from a learned potential's guess.", "Formation energy: −0.292 eV per atom, from fcc Ag (space group Fm-3m), fcc Pb (space group Fm-3m), black P (space group Cmce; measured enthalpies usually start from red P or else from white P, which lies higher) and orthorhombic S₈ (space group Fddd).", "Magnetism: no moments survive from a start with parallel spins.", "Band gap (SCAN): 1.92 eV, direct, at the zone-boundary point k = (0.5, 0, 0). Spin–orbit coupling, which is left out, may narrow this gap. In our tests on 186 insulators with lead, pooled over methods from PBE and r²SCAN to hybrids and G₀W₀, it took 0.3 eV off the gap in the median, and up to 1.4. Here k is in the reciprocal axes of the conventional cell."]}, "run_times": {"this_calculation": ["The learned potential PET-MAD, first guess at the structure, which DFT may not use (92 atoms): 18 s on 4 vCPUs (Intel Xeon).", "VASP, SCAN single point, 2 runs (92 atoms, 4 k-points, spin-polarised, light settings): 49 to 70 min each on 16 vCPUs (AMD EPYC).", "VASP, SCAN single point (92 atoms, 12 k-points): 1.8 h on 32 vCPUs (Intel Xeon).", "The learned potential PET-OMat, finite-difference Hessian to precondition DFT's relaxation, 2 runs (92 atoms): 29 to 41 s each on 4 vCPUs.", "VASP, SCAN relaxation, 2 runs (92 atoms, 4 k-points): 3.5 h (8 steps) and 6.3 h (14 steps) on 32 vCPUs (Intel Xeon).", "VASP, SCAN single point with band energies (92 atoms, 8 k-points, bands at 61 k-points): 6.4 h on 32 vCPUs (Intel Xeon).", "Together these used 606 vCPU-hours."]}}